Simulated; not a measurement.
{"material": "amorphous SiO₂/largely crystalline HfO₂ with an oxide layer of 75% Mo and 25% Ba", "family": "dipole layers between amorphous silica and largely crystalline hafnia", "design": {"dopant": "Mo", "codopant": "Ba", "share": 25}, "added_cations_1e14_per_cm2": {"Ba": 1.81, "Mo": 5.44}, "method": "Learned potentials made this structure. NEP89 quenched the two films, and PET-MAD relaxed them, and then, with every mass set to 25 u, melted the middle of the stack at 5000 K, held it at 3200 K for 4.5 ps, cooled it to 1400 K in 9 ps and then to 100 K, and relaxed it. r²SCAN at 500 eV (PAW, Γ point, dipole correction) then relaxed it for up to 12 steps, towards 0.12 eV/Å. Atoms tagged 0 stayed where the potentials put them, and those tagged 2 moved as one body. The undoped stacks' and crystalline oxides' values were calculated beforehand in the DFT code, with the same PAW files. A threshold shift is the vacuum step of a blank, which is the same stack with a layer of HfO₂, less this stack's.", "check_against_measurements": "This method missed its check: for six elements, differences between mean shifts were 0.32 V off, where 0.25 was allowed and predicting no change gives 0.44. That supports a large change's direction, and not its size. The other quantities are unchecked. No measured shift was compared for Ba. No measured shift was compared for Mo.", "limits": "There is no silicon channel, gate metal or fixed charge, and the layer was put at the interface by hand. The potentials have no explicit long-range electrostatics. PET-MAD's energies favour large dipoles more than r²SCAN's do, so it probably exaggerates differences between layers. The slab's free faces can set its gap. The melt's height is fixed by an assumed volume for each oxide, which the added thickness mostly repeats.", "note": "This is one small glass. Its step scatters from glass to glass by 0.6 to 1.2 V, depending on the layer, so only the mean of many is a prediction. A state's shares are as the DFT code divides it among the atoms, and another division would give other shares.", "zero_of_the_shifts": "The blank only adds HfO₂ to HfO₂, which should shift nothing, yet its vacuum step lies 0.26 ± 0.05 V from that of the stack with no layer, for an unknown cause. So the zero of these shifts is unsure by about that much, and those from the blank were mostly more negative than the measured ones.", "threshold_shift_of_all_cells_V": {"mean": -0.727, "standard_error": 0.089, "cells": 125, "mean_from_the_stack_with_no_layer": -0.458}, "r2SCAN": {"vacuum_step_hafnia_less_silica_eV": 0.064, "slab_gap_eV": 1.701, "highest_filled_state_shares": {"O": 0.95, "Si": 0.0, "Hf": 0.04, "Ba": 0.0, "Mo": 0.0}, "lowest_empty_state_shares": {"O": 0.41, "Si": 0.02, "Hf": 0.0, "Ba": 0.0, "Mo": 0.57}, "threshold_shift_V": -1.481, "largest_force_left_eV_per_angstrom": 0.116, "dopants": {"Ba": {"effective_coordination_number": 5.23, "oxygen_bond_angstrom": 2.672, "share_of_its_oxygens_on_Si": 0.25, "share_of_its_oxygens_on_Hf": 0.33}, "Mo": {"effective_coordination_number": 4.01, "oxygen_bond_angstrom": 1.79, "share_of_its_oxygens_on_Si": 0.24, "share_of_its_oxygens_on_Hf": 0.32}}, "Si_O_Si_bridges": 44, "oxygens_on_one_Si": 8, "O_O_bonds": 0}, "structure_from_the_learned_potentials": {"cell_angstrom": [10.5, 10.5, 31.0], "elements": "O O O O O O Si O O O O O Si Si O O Si O O Si O O Si Si O O O Si O Si Si O O O O O Si O O O Si O O Si Si Si O Si Si Si Si Si O O Si Si O O O O O Si O O Si O O O O O O O Hf O Hf Hf O Hf Hf Hf O Hf O O O O O O O Hf Hf O Hf Hf O O O O Hf O O O Hf O O O O Hf O O O O O Hf O O O Hf Hf Hf O Hf O O O Hf Hf O O O O O O O O O O Hf Hf O O O Hf O O O O Ba O Mo O O Mo O O Mo O O Mo Mo O O O O O O O O Ba O Mo O", "tags": "1101110100001111010000111111010101100110101000101111100111111001100000012111212122221221212121112122112121121112211121111222212211221222212111221111111111111111111111111111", "positions_angstrom": [[7.267, 0.955, 15.633], [2.684, 10.328, 12.831], [5.738, 10.232, 6.544], [4.635, 5.475, 11.204], [6.157, 7.486, 13.913], [4.33, 0.818, 11.048], [6.43, 6.566, 7.772], [2.555, 3.768, 13.937], [1.25, 0.537, 7.657], [0.655, 1.933, 5.537], [3.642, 8.702, 6.982], [6.142, 5.999, 9.294], [4.825, 3.997, 11.788], [5.062, 6.707, 10.283], [10.05, 1.333, 9.369], [5.348, 9.869, 12.963], [0.728, 7.141, 8.173], [2.266, 1.891, 9.661], [9.621, 7.134, 5.626], [8.644, 1.46, 8.511], [10.139, 5.967, 7.93], [3.02, 0.403, 5.864], [2.039, 3.916, 12.394], [7.228, 7.158, 15.155], [5.542, 7.874, 11.28], [6.008, 3.089, 11.149], [8.994, 9.184, 10.101], [4.078, 3.209, 14.307], [0.461, 9.756, 5.431], [6.099, 8.471, 12.669], [0.999, 1.764, 8.694], [0.622, 3.106, 12.311], [2.16, 6.698, 7.521], [0.856, 7.125, 9.824], [8.539, 3.384, 11.845], [4.944, 6.432, 7.058], [1.363, 0.512, 6.04], [7.764, 2.538, 9.356], [7.152, 8.51, 16.145], [7.773, 0.113, 8.285], [3.294, 0.625, 9.816], [8.379, 9.39, 6.115], [7.687, 8.795, 12.306], [7.14, 9.61, 7.172], [4.124, 10.233, 6.921], [3.674, 7.267, 7.693], [3.331, 3.354, 11.566], [10.28, 2.947, 6.521], [1.086, 6.82, 11.404], [9.97, 6.514, 13.88], [1.816, 9.524, 11.73], [7.507, 2.536, 10.943], [9.356, 2.553, 14.264], [0.056, 8.493, 7.578], [9.87, 8.713, 6.125], [4.186, 0.443, 12.64], [0.236, 9.942, 11.934], [2.108, 7.96, 11.944], [1.71, 5.382, 11.782], [9.686, 4.944, 13.647], [6.955, 5.801, 15.867], [9.252, 5.818, 6.574], [8.962, 2.128, 7.059], [7.857, 0.947, 11.359], [9.686, 3.501, 12.985], [9.746, 4.379, 5.93], [3.961, 7.389, 9.288], [6.796, 8.162, 7.835], [7.65, 5.815, 6.98], [4.055, 0.388, 8.415], [0.745, 3.134, 7.837], [2.31, 9.897, 10.231], [5.182, 6.643, 24.039], [8.681, 4.2, 21.481], [5.199, 0.353, 20.166], [8.644, 5.665, 20.08], [5.181, 2.759, 25.512], [6.952, 8.278, 21.445], [3.431, 4.055, 25.142], [1.845, 0.321, 20.17], [1.682, 2.76, 25.514], [6.933, 9.306, 25.14], [10.432, 0.276, 23.753], [6.931, 2.805, 23.558], [6.918, 9.666, 19.933], [5.184, 8.011, 25.51], [5.181, 10.451, 25.564], [6.745, 4.408, 19.762], [3.429, 2.804, 23.557], [1.775, 5.704, 20.126], [3.432, 9.306, 25.14], [8.67, 6.892, 21.903], [6.929, 4.055, 25.142], [10.462, 3.076, 21.444], [10.416, 9.713, 19.848], [1.719, 4.199, 21.672], [3.432, 0.277, 23.75], [6.928, 1.689, 19.911], [8.679, 6.641, 24.04], [10.435, 8.056, 23.553], [3.438, 1.679, 19.913], [8.718, 1.667, 21.878], [10.432, 9.303, 25.141], [1.549, 1.646, 21.769], [3.433, 5.528, 23.753], [8.702, 7.295, 14.446], [5.193, 1.668, 21.85], [1.681, 6.641, 24.037], [8.724, 10.422, 18.123], [8.947, 4.736, 18.129], [3.509, 4.468, 19.849], [8.682, 8.01, 25.511], [8.681, 10.452, 25.569], [6.897, 3.061, 21.386], [5.176, 4.212, 21.751], [3.489, 6.931, 20.024], [10.432, 2.803, 23.56], [8.545, 0.368, 20.226], [10.414, 8.237, 21.452], [3.439, 3.083, 21.387], [3.462, 9.68, 19.883], [5.183, 1.392, 24.039], [3.433, 8.055, 23.555], [1.681, 5.201, 25.565], [5.181, 5.201, 25.566], [5.168, 5.661, 20.322], [1.681, 1.391, 24.041], [8.683, 2.761, 25.514], [10.37, 6.847, 20.001], [0.69, 6.648, 14.937], [8.678, 5.201, 25.568], [6.93, 5.527, 23.752], [1.674, 6.892, 21.87], [6.935, 8.056, 23.554], [1.681, 8.01, 25.509], [6.934, 0.279, 23.752], [1.682, 10.451, 25.567], [3.445, 8.314, 21.453], [10.43, 4.055, 25.144], [1.666, 9.399, 21.637], [5.222, 6.911, 21.927], [6.968, 6.875, 19.96], [8.683, 1.393, 24.043], [10.429, 5.528, 23.754], [10.052, 1.957, 19.645], [1.035, 3.362, 17.341], [3.346, 6.51, 15.831], [6.575, 3.717, 17.017], [0.17, 4.336, 19.808], [8.901, 0.986, 15.149], [10.054, 8.051, 17.548], [10.266, 7.053, 12.344], [10.046, 3.264, 18.155], [5.05, 7.832, 17.922], [8.906, 0.028, 13.706], [8.891, 9.922, 11.592], [8.703, 9.425, 21.678], [1.67, 6.138, 18.008], [1.847, 6.981, 16.433], [5.609, 9.149, 17.011], [5.186, 9.428, 21.683], [1.329, 0.31, 18.19], [10.242, 0.037, 16.018], [4.228, 1.652, 13.694], [4.345, 3.091, 15.846], [5.11, 4.079, 13.385], [4.494, 9.399, 15.725], [5.33, 0.186, 17.993], [2.982, 0.914, 16.398], [1.909, 8.722, 16.665], [10.31, 9.716, 17.782], [9.078, 2.313, 16.987]]}, "structure_after_r2SCAN": {"cell_angstrom": [10.5, 10.5, 31.0], "elements": "O O O O O O Si O O O O O Si Si O O Si O O Si O O Si Si O O O Si O Si Si O O O O O Si O O O Si O O Si Si Si O Si Si Si Si Si O O Si Si O O O O O Si O O Si O O O O O O O Hf O Hf Hf O Hf Hf Hf O Hf O O O O O O O Hf Hf O Hf Hf O O O O Hf O O O Hf O O O O Hf O O O O O Hf O O O Hf Hf Hf O Hf O O O Hf Hf O O O O O O O O O O Hf Hf O O O Hf O O O O Ba O Mo O O Mo O O Mo O O Mo Mo O O O O O O O O Ba O Mo O", "tags": "1101110100001111010000111111010101100110101000101111100111111001100000012111212122221221212121112122112121121112211121111222212211221222212111221111111111111111111111111111", "positions_angstrom": [[7.168, 0.896, 15.54], [2.677, 10.322, 12.814], [5.738, 10.232, 6.544], [4.633, 5.474, 11.199], [6.091, 7.451, 13.849], [4.322, 0.825, 11.041], [6.43, 6.566, 7.772], [2.514, 3.777, 13.904], [1.25, 0.537, 7.657], [0.655, 1.933, 5.537], [3.642, 8.702, 6.982], [6.142, 5.999, 9.294], [4.8, 3.991, 11.782], [5.056, 6.704, 10.282], [10.05, 1.34, 9.36], [5.35, 9.884, 12.941], [0.728, 7.141, 8.173], [2.267, 1.89, 9.648], [9.621, 7.134, 5.626], [8.644, 1.46, 8.511], [10.139, 5.967, 7.93], [3.02, 0.403, 5.864], [2.005, 3.921, 12.364], [7.148, 7.1, 15.095], [5.501, 7.901, 11.245], [5.987, 3.085, 11.141], [9.013, 9.2, 10.078], [4.025, 3.214, 14.297], [0.461, 9.756, 5.431], [6.07, 8.473, 12.641], [0.999, 1.764, 8.694], [0.603, 3.087, 12.267], [2.16, 6.698, 7.521], [0.848, 7.138, 9.808], [8.533, 3.383, 11.768], [4.944, 6.432, 7.058], [1.363, 0.512, 6.04], [7.739, 2.538, 9.323], [7.078, 8.443, 16.078], [7.773, 0.113, 8.285], [3.288, 0.62, 9.818], [8.379, 9.39, 6.115], [7.651, 8.767, 12.241], [7.14, 9.61, 7.172], [4.124, 10.233, 6.921], [3.674, 7.267, 7.693], [3.302, 3.372, 11.53], [10.28, 2.947, 6.521], [1.047, 6.826, 11.392], [9.899, 6.494, 13.819], [1.787, 9.53, 11.727], [7.48, 2.524, 10.914], [9.292, 2.508, 14.177], [0.056, 8.493, 7.578], [9.87, 8.713, 6.125], [4.173, 0.444, 12.635], [0.22, 9.964, 11.928], [2.061, 7.963, 11.94], [1.665, 5.383, 11.747], [9.652, 4.921, 13.576], [6.861, 5.734, 15.781], [9.252, 5.818, 6.574], [8.962, 2.128, 7.059], [7.823, 0.933, 11.309], [9.659, 3.474, 12.932], [9.746, 4.379, 5.93], [3.961, 7.389, 9.288], [6.796, 8.162, 7.835], [7.65, 5.815, 6.98], [4.055, 0.388, 8.415], [0.745, 3.134, 7.837], [2.298, 9.897, 10.226], [5.058, 6.512, 23.915], [8.572, 4.074, 21.352], [5.074, 0.233, 20.075], [8.514, 5.552, 19.968], [5.057, 2.628, 25.389], [6.827, 8.153, 21.324], [3.307, 3.924, 25.019], [1.722, 0.193, 20.074], [1.558, 2.629, 25.391], [6.809, 9.175, 25.016], [10.308, 0.146, 23.63], [6.807, 2.675, 23.434], [6.792, 9.54, 19.809], [5.06, 7.88, 25.386], [5.057, 10.321, 25.441], [6.638, 4.283, 19.644], [3.306, 2.674, 23.434], [1.663, 5.58, 20.016], [3.308, 9.175, 25.016], [8.545, 6.764, 21.771], [6.805, 3.924, 25.019], [10.346, 2.956, 21.333], [10.304, 9.586, 19.729], [1.605, 4.083, 21.566], [3.308, 0.147, 23.627], [6.81, 1.564, 19.808], [8.556, 6.511, 23.917], [10.311, 7.925, 23.43], [3.315, 1.557, 19.783], [8.602, 1.541, 21.751], [10.308, 9.172, 25.018], [1.429, 1.527, 21.642], [3.309, 5.397, 23.63], [8.614, 7.241, 14.375], [5.066, 1.55, 21.728], [1.557, 6.511, 23.914], [8.602, 10.291, 18.006], [8.874, 4.627, 18.011], [3.387, 4.335, 19.725], [8.558, 7.88, 25.388], [8.557, 10.321, 25.446], [6.782, 2.938, 21.274], [5.058, 4.089, 21.627], [3.373, 6.807, 19.904], [10.308, 2.672, 23.437], [8.421, 0.244, 20.11], [10.293, 8.106, 21.334], [3.319, 2.961, 21.267], [3.338, 9.558, 19.772], [5.059, 1.261, 23.916], [3.309, 7.924, 23.432], [1.557, 5.07, 25.442], [5.057, 5.071, 25.443], [5.046, 5.533, 20.201], [1.557, 1.261, 23.918], [8.559, 2.63, 25.391], [10.247, 6.721, 19.877], [0.628, 6.65, 14.847], [8.554, 5.07, 25.445], [6.806, 5.397, 23.629], [1.552, 6.771, 21.741], [6.811, 7.925, 23.431], [1.557, 7.879, 25.385], [6.81, 0.149, 23.628], [1.558, 10.32, 25.444], [3.323, 8.188, 21.336], [10.306, 3.925, 25.02], [1.54, 9.274, 21.532], [5.102, 6.787, 21.798], [6.847, 6.756, 19.834], [8.56, 1.262, 23.92], [10.305, 5.397, 23.631], [9.92, 1.853, 19.508], [0.959, 3.272, 17.22], [3.272, 6.524, 15.757], [6.543, 3.617, 16.949], [0.089, 4.198, 19.682], [8.81, 0.952, 15.088], [9.98, 7.959, 17.416], [10.201, 7.056, 12.288], [9.977, 3.165, 18.042], [4.952, 7.779, 17.84], [8.828, -0.006, 13.627], [8.866, 9.914, 11.582], [8.582, 9.298, 21.552], [1.576, 6.065, 17.888], [1.765, 6.968, 16.356], [5.538, 9.091, 16.947], [5.064, 9.307, 21.573], [1.196, 0.24, 18.097], [10.136, -0.028, 15.913], [4.2, 1.664, 13.67], [4.267, 3.087, 15.834], [5.069, 4.071, 13.376], [4.43, 9.346, 15.657], [5.214, 0.14, 17.896], [2.969, 0.893, 16.45], [1.816, 8.712, 16.591], [10.208, 9.626, 17.678], [8.998, 2.228, 16.849]]}, "run_times": ["melt and quench of 2 cells with the learned potential PET-MAD, 64 runs (172 atoms): 2,215 to 5,011 s each on 4 vCPUs (AMD EPYC, Intel Xeon).", "r²SCAN relaxation, 128 runs (172 atoms): 112 to 2,247 s each on 16 vCPUs (AMD EPYC, Intel Xeon).", "HSE06 single point, 4 runs (172 atoms): 556 to 752 s each on 16 vCPUs (AMD EPYC, Intel Xeon)."]}